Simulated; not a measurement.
{"formula": "Tb(OH)2Cl", "space_group": "P2_1/m", "property": "electronic permittivity and Born charges", "method": {"name": "HSE06 perturbation theory, with the ions held, on the structure from r²SCAN", "program": "our DFT code", "known_error": "In our tests of HSE06 on 19 crystals without moments, the electronic permittivity was typically 2% from the measured one, and at worst 35% too low, but no tested crystal was molecular or hydrogen-bonded or had 4f in the core."}, "notes": ["The indices and the reflectance, at normal incidence, hold well below the gap and above the vibrations, and the polarisability is by Clausius and Mossotti's relation. A single permittivity is a mean over directions, and the single index and the reflectance follow from the mean electronic permittivity. The principal indices are listed lowest first, and the birefringence is their spread.", "Tensors have x along a and y in the plane of a and b, and a Born tensor is that of the atom at its site's listed position, with a row for each direction of the field. An element's sites are numbered in the structure's order.", "The structure's stability wasn't tested in HSE06.", "The remaining notes are on the crystal's structure and ground state.", "Tb is calculated as trivalent, with its 4f electrons held in the core, so their moment and levels are left out. Its PAW file is pslibrary's, regenerated with an added f projector that was set by agreement with VASP.", "Tb's filled 4f level can really lie above the anions' bands, and narrow the gap greatly.", "The gap in r²SCAN is usually too narrow, unless a real 4f level lies inside it."], "structure": {"cell": {"a": 6.183, "b": 3.656, "c": 6.654, "beta": 108.07}, "sites": [["Tb", "2e", 0.2094, 0.25, 0.383], ["O", "2e", 0.0538, 0.25, 0.6611], ["O", "2e", 0.603, 0.25, 0.4117], ["H", "2e", 0.156, 0.25, 0.8045], ["H", "2e", 0.6209, 0.25, 0.2724], ["Cl", "2e", 0.7365, 0.25, 0.9309]], "relaxed_in": "r²SCAN", "starting_structure": "a measured one from the Crystallography Open Database"}, "values": {"electronic_permittivity": 3.22, "refractive_index": 1.79, "principal_refractive_indices": [1.756, 1.809, 1.817], "birefringence": 0.06, "reflectance_below_the_gap": 0.081, "electronic_polarisability_Å3_per_formula_unit": 7.26, "electronic_permittivity_tensor": [[3.12, 0, -0.07], [0, 3.3, 0], [-0.07, 0, 3.24]], "born_charges_e": [{"site": "Tb", "mean": 3.74, "tensor": [[3.67, 0, -0.06], [0, 4.02, 0], [-0.09, 0, 3.51]]}, {"site": "O1", "mean": -1.72, "tensor": [[-1.8, 0, 0.32], [0, -1.74, 0], [0.29, 0, -1.62]]}, {"site": "O2", "mean": -1.7, "tensor": [[-1.75, 0, -0.33], [0, -1.86, 0], [-0.28, 0, -1.48]]}, {"site": "H1", "mean": 0.47, "tensor": [[0.31, 0, -0.01], [0, 0.55, 0], [0.01, 0, 0.56]]}, {"site": "H2", "mean": 0.47, "tensor": [[0.5, 0, -0.07], [0, 0.38, 0], [-0.09, 0, 0.52]]}, {"site": "Cl", "mean": -1.26, "tensor": [[-0.93, 0, 0.14], [0, -1.35, 0], [0.17, 0, -1.5]]}]}, "ground_state": {"method": "r²SCAN", "program": "our DFT code", "energy_above_hull_meV_per_atom": 0, "magnetic_order_without_4f_moments": "none"}, "notes_on_the_results": {"notes": ["The field's first k-mesh was too coarse, so HSE06's response is from a finer one.", "Light that passes straight through the layers has indices of 1.765 and 1.817, which differ by 0.052."]}, "run_times": {"this_property": ["Our DFT code, HSE06 single point (12 atoms, 16 k-points): 16 s on 16 vCPUs (AMD EPYC).", "Our DFT code, HSE06 DFPT permittivity and Born charges with their ground state (12 atoms, 16 k-points): 2.9 min on 16 vCPUs (AMD EPYC).", "Our DFT code, HSE06 DFPT permittivity and Born charges with their ground state (12 atoms, 72 k-points, 96-point k-mesh for the field's response in a reduced basis, 256-point k-mesh for the sum of the electric susceptibility, 32-point k-mesh for the exact exchange in that response): 17 min on 32 vCPUs (AMD EPYC).", "Together these used 9.7 vCPU-hours."]}}